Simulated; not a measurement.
{"title": "Selective deposition: HfCl₄ [hafnium tetrachloride] on a layer of the inhibitor IMe [1,3-dimethylimidazol-2-ylidene] on bare Cu(111)", "layer": {"each_molecule_binds_by": "IMe → C₅H₇N₂* + ½ H₂", "molecules_in_the_full_cell": 5, "molecules_per_nm2": 3.4, "note": "The layer is taken as given here, whether or not it would form and last at a process's temperature."}, "notation": "A star marks what is bound to the surface, and an inhibitor's group is written as its formula in square brackets.", "series": [{"series": "Selective deposition: HfCl₄ [hafnium tetrachloride] on a layer of IMe [1,3-dimethylimidazol-2-ylidene] on each surface", "what_changes": "the surface"}, {"series": "Selective deposition: each precursor on a layer of IMe [1,3-dimethylimidazol-2-ylidene] on bare Cu(111)", "what_changes": "the precursor"}, {"series": "Selective deposition: HfCl₄ [hafnium tetrachloride] on a layer of each inhibitor on bare Cu(111)", "what_changes": "the inhibitor"}], "method": {"slab": "The slab was cut from the bulk crystal, with 4 atomic layers. The lowest 2 are held at the bulk's places. Its pattern was then repeated in a wider cell. Learned potentials proposed the layer's packing. For this record DFT relaxed all but the 54 held atoms of the slab's 178 (Cu₁₀₈C₂₅H₃₅N₁₀), in a periodic cell of 13.08 by 13.08 Å at 120° (1.48 nm²) that is 27.5 Å high. Those atoms and that height are the full layer's.", "dft": "Plane-wave PAW DFT, with a cutoff of 510 eV (around which the plane waves fade out), a 2×2 mesh of k-points shifted from Γ by 0.5 and 0.5 of a step, Gaussian smearing of 0.2 eV and a dipole correction. Each gas is one molecule in a box, at the same cutoff. Structures were converged on r²SCAN+rVV10's own forces, to 0.05 eV/Å, or at worst 0.1, unless a doubt says otherwise, by our optimiser, in which a learned potential only chooses the next point. Each energy is then a single point with a search for lower electronic states, magnetic ones included. The values in optB88-vdW and rev-vdW-DF2 are such single points on r²SCAN+rVV10's structures, and not those methods' own minima or saddles.", "search": "The structures were proposed by the potential PET-MAD (PET-MAD-S 1.6, learned from r²SCAN without spin), with D3(BJ) added. For binding, the whole precursor was dropped on the layer from up to 32 starts, and the lowest were briefly annealed with the layer. A reaction's own start counts as bound too, unless the potential's way in to it has a hump that would hinder it. A lower start behind such a hump is noted, or listed as a reaction if it binds by over 1.8 eV. Each search's energies count from the lowest, in DFT, of a few forms of the layer alone, among them any lower one that it had itself made. These reactions were searched, unless a note says otherwise: the sort that is fastest on the clean face and up to two others, at the roomiest places that the layer leaves, and the likeliest of a few sorts of attack on the inhibitor. For each, the precursor was lowered into the layer from up to 32 starts, held with its bonds half made, and annealed. The lowest structures were climbed to saddles, or scanned along those bonds. Where the top was low, the precursor was also drawn back out by stages, to look for a higher point on its way in. DFT then converged the best path's top and its products, but didn't follow the path between them. A saddle has a negative curvature in DFT along the reacting bonds, and may have soft unstable motions besides. Where none was reached, the top is a structure that springs held, without the springs' energy, which can lie above or below the true saddle. Where the way in has a top too, the values are for the one whose free energy at 500 K is estimated to be higher, and each rate takes whichever is higher by its own method and temperature. A second learned potential also annealed some of the best structures, and its structure is used where DFT found that clearly lower. A lower pose or path, or another reaction altogether, may exist.", "states": "All of these are r²SCAN+rVV10's, unless a key names another method. An atom's number is its place in the cell, and a bonded neighbour is any atom within about 1.3 times the sum of the covalent radii, which at a saddle can be a mere contact. Energies count from the surface before the step, with any arriving gas far away. The dipole is the whole cell's, and is positive where its positive end is on top. The room above a site is the mean distance to the inhibitors' nearest heavy atom from points 1.5, 3 and 4.5 Å above it, each counted up to 6 Å. Positions are those of the precursor and the atoms that hold it, with the vacuum along +z.", "rates": "Rates are by transition-state theory, from each named method's energies on r²SCAN+rVV10's structures, with a value for each temperature. The spread is the range of the methods' logarithms. rev-vdW-DF2 and optB88-vdW are close kin, so their agreement shows little. Gases are ideal, with their translation, rigid rotation, symmetry number and spin. Vibrations from the clean face are r²SCAN+rVV10's harmonic ones for the same sort of state without the inhibitor, so they leave out any entropy that crowding takes. Estimated vibrations come from a rule of ours, which turns a gas's rigid motions into soft vibrations and is fitted to calculated ones, so their prefactors are only typical ones. On 919 calculated states, most of them outside that fit, it misses the free energy's thermal part by 12% on average (about 13-fold in a rate at 280 °C), and by far more with bulky ligands, so it's shifted to match a like calculated state where there is one. Every site is taken to cover 0.2 nm², to match the calculated one, to ignore its neighbours and to trap each molecule that strikes it while it's empty. Desorption follows from that by detailed balance. “At once” marks a constant over kT/h, about 10¹³ s⁻¹, where this theory fails and no spread is given. A reaction's rate is how fast an unreacted site is converted for good, if that were its only reaction. A product can fall back until its by-product leaves, or until a further step uses it up, which is assumed to take a second. Only the time that a site spends unreacted is counted, so a rate can exceed that step's. The rate includes the wait for a molecule, so it can't exceed the collisions, and methods that all reach that limit may still differ on the barrier. Tunnelling, other conformers and a weakly bound molecule's free gliding are left out, so the spread isn't the whole error. These are single steps on an ideal face, and not rates of growth."}, "known_errors": ["This method's transition states missed our check against measurements: r²SCAN+rVV10 put 18 of 19, mostly of small molecules on silicon and metals, lower against the gas than experiments do, and was off by 0.38 eV on average (76% of their mean size, or 3.7 decades in a rate at 250 °C), and rev-vdW-DF2 by 0.30 eV (59%). A second check judged r²SCAN+rVV10's mean errors by pass marks that we fixed beforehand. Its measurements are mostly of small molecules, and its desorptions mostly of weakly bound ones, near 200 K. The 55 free-energy barriers to desorption from metals were 22% off, mostly too high, which passes, but is no better than guessing one value for all (rev-vdW-DF2 was 30% off, mostly too low, and misses). Without Au and Ag r²SCAN+rVV10's error is 32%, which would miss. The 31 on bare oxides and graphite were 18% off, which passes (rev-vdW-DF2 was 29% off, and misses). The 20 prefactors of desorption were 1.5 decades off, mostly too high, which only just passes, but is no better than guessing one value for all. The 16 free-energy barriers to a first reaction on metals were 26% off, mostly too low, which misses (rev-vdW-DF2 was 26% off, mostly too low, and misses). The 14 free-energy barriers to a layer's decomposition on metals were 51% off, mostly too high, which misses, and is no better than guessing one value for all (rev-vdW-DF2 was 50% off, and misses). The worst was four times too high, in a perfect layer that left its fragments no free site, and 3 more layers gave no value. The 10 chances that a precursor reacts at a collision were 4.2 decades off, too high in 8, which misses, and is no better than guessing one value for all (rev-vdW-DF2 was 4.0 decades off, too high in 8, and misses). About half of those references are our estimates from the dose that saturates a face, whereas the calculation is for its best site. The 12 chances that H₂ or CH₄ reacts at a collision with a metal were 1.6 decades off, too high in 12, which passes (rev-vdW-DF2 was 1.0 decades off, too high in 10, and passes). The 43 full layers' densities were 27% off, which misses. On metals the outcome was right for 42 of 43 molecules that react on heating, and 18 of 27 that leave whole, which misses. Another 5 of its slowest cases hadn't ended. No rate was checked for a precursor of Mo, Ru or Hf, on a native oxide, or for any precursor on a layer.", "The layer is one packing in a small periodic cell, on an ideal slab, and a missing molecule repeats in every cell. A real layer has a range of gaps, and boundaries and dirt, and can spread aside to make room. A co-reactant can also change it, as by hydrolysing a silane's remaining ligands. So these numbers don't say whether a real film grows. No barrier in a layer has been checked against a measurement.", "Forty cases on layers were searched again, from another seed and with twice the effort. In r²SCAN+rVV10, 76 bound states moved by 0.06 eV on average (5% of the binding), and three were lower by 0.2 to 0.9 eV. 126 reactions' tops moved by 0.15 eV (13% of their mean distance from the gas's level): 12 were lower by 0.2 to 1.3 eV, and 14 higher by 0.2 to 1.0. So the fastest rate at 250 °C moved over a hundredfold on 17 of 75 faces. Both searches share their potentials and their rules for sites, and can miss the same path.", "Outside the rates, energies are electronic ones, extrapolated to no smearing, with no zero-point, thermal or entropy terms and no spin–orbit coupling. They hold for this slab and coverage, and the slab's size wasn't varied for this case.", "These are calculated steps on ideal slabs, and no forecast of whether or where a film grows, even where the methods agree. A rule that we built on such steps called 22 of 50 published cases of selective deposition rightly (44%), where always saying “no selectivity” gets 25."], "on_the_full_layer": {"the_layer_alone": {"room_above_the_roomiest_site_Å": 2.6, "work_function_eV": 1.78, "dipole_e_Å": 2.6}, "reactions": [{"sort": "scission of its Hf–Cl bond", "equation": "HfCl₄ → HfCl₃* + Cl*", "outcome": "Its products didn't keep their bonds as DFT relaxed them."}], "not_searched": ["No attack on the inhibitor was searched, since none of the usual sorts suits it and this precursor."], "rates": {"celsius": [150, 250, 350], "gas_pressure_Pa": 10, "log10_collisions_with_a_site_per_second": [4.2, 4.1, 4.1], "the_whole_molecule": {"vibrations": "estimated", "entropy_of_adsorption_J_per_mol_K_at_250_C_and_1_bar": -171, "log10_share_of_sites_taken_if_it_did_not_react": {"r²SCAN+rVV10": [-4.4, -6.0, -7.1], "rev-vdW-DF2": [-6.3, -7.5, -8.4], "optB88-vdW": [-3.9, -5.7, -6.8], "spread": [2.4, 1.8, 1.6]}}}, "notes_on_the_results": {"doubts": ["No reaction with lasting products was found, which doesn't show that there is none."]}}, "on_the_layer_with_one_molecule_missing": {"the_layer_alone": {"room_above_the_roomiest_site_Å": 2.9, "work_function_eV": 2.14, "dipole_e_Å": 2.32}, "binding": {"value": {"quantity": "adsorption energy of the whole precursor, which is negative where it binds", "eV": {"r²SCAN+rVV10": -1.33, "optB88-vdW": -0.87, "rev-vdW-DF2": -0.74}, "agreement": "The slab's 3 methods with dispersion agree on the sign, and span 0.59 eV, or 44% of r²SCAN+rVV10's value."}, "held_by": "bonding of its Hf to the face's Cu and bonding of its Cl to the face's Cu", "shortest_distances_Å": {"its Hf to the face's Cu": 2.8}, "height_of_its_Hf_above_the_undisturbed_layer's_highest_heavy_atom_Å": -1.9, "bader_charge_of_the_bound_molecule_e": -0.41}, "reactions": [{"sort": "scission of its Hf–Cl bond", "equation": "HfCl₄ → HfCl₃* + Cl*", "outcome": "DFT converged a saddle, which in the learned potential leads from the whole precursor to the products.", "doubts": ["Some of these results are doubtful; see the notes after them."], "values": [{"quantity": "energy of the saddle, from the layer and the gas apart", "eV": {"r²SCAN+rVV10": -0.94, "optB88-vdW": -0.44, "rev-vdW-DF2": -0.34}, "agreement": "The slab's 3 methods with dispersion agree on the sign, and span 0.60 eV, or 64% of r²SCAN+rVV10's value."}, {"quantity": "barrier, from the bound precursor to the saddle", "eV": {"r²SCAN+rVV10": 0.38, "optB88-vdW": 0.42, "rev-vdW-DF2": 0.4}, "agreement": "The slab's 3 methods with dispersion span 0.04 eV, or 11% of r²SCAN+rVV10's value."}, {"quantity": "that top less the same reaction's on the clean face, each from its own reactants apart, in its own cell and at its own best site, which needn't be the same one", "eV": {"r²SCAN+rVV10": 0.17, "optB88-vdW": 0.26, "rev-vdW-DF2": 0.3}, "agreement": "The slab's 3 methods with dispersion agree on the sign, and span 0.13 eV, or 76% of r²SCAN+rVV10's value."}, {"quantity": "reaction energy with all the products on the surface, from the layer and the gas apart", "eV": {"r²SCAN+rVV10": -1.38, "optB88-vdW": -0.85, "rev-vdW-DF2": -0.73}, "agreement": "The slab's 3 methods with dispersion agree on the sign, and span 0.65 eV, or 47% of r²SCAN+rVV10's value."}], "states": [{"state": "the reaction's top", "energy_eV": -0.94, "lengths_Å": {"Hf165–Cl167": 3.58, "Hf165–Cu105": 2.63, "Cl167–Cu102": 2.84}, "height_of_its_Hf_above_the_undisturbed_layer's_highest_heavy_atom_Å": -1.9, "bonded_neighbours_Å": {"Cu102": "9 Cu at 2.44 to 2.61, Hf165 3.07", "Cu105": "9 Cu at 2.44 to 2.57, Hf165 2.63", "Hf165": "Cl169 2.35, Cl168 2.37, Cl166 2.37, Cu105 2.63, Cu106 2.87, Cu102 3.07", "Cl167": "Cu103 2.37, Cu98 2.43"}, "bader_charges_e": {"Cu102": -0.03, "Cu105": -0.32, "Hf165": 2.16, "Cl167": -0.62}, "work_function_eV": 2.84, "dipole_e_Å": 1.73}, {"state": "the products on the surface", "energy_eV": -1.38, "lengths_Å": {"Hf165–Cl167": 5.47, "Hf165–Cu105": 2.86, "Cl167–Cu102": 3.59}, "height_of_its_Hf_above_the_undisturbed_layer's_highest_heavy_atom_Å": -2.1, "bonded_neighbours_Å": {"Cu102": "9 Cu at 2.46 to 2.61", "Cu105": "9 Cu at 2.46 to 2.57, Hf165 2.86", "Hf165": "Cl169 2.35, Cl166 2.37, Cl168 2.37, Cu107 2.63, Cu106 2.76, Cu105 2.86", "Cl167": "Cu98 2.32, Cu83 2.50"}, "bader_charges_e": {"Cu102": 0.04, "Cu105": -0.19, "Hf165": 2.14, "Cl167": -0.61}, "work_function_eV": 2.79, "dipole_e_Å": 1.77}], "positions_Å": {"the reaction's top": "Cu98 2.92 12.58 12.15; Cu102 2.90 10.00 12.22; Cu103 5.10 11.28 12.18; Cu105 2.90 7.57 12.14; Cu106 5.08 8.78 12.16; Hf165 3.65 8.20 14.58; Cl166 5.70 8.38 15.76; Cl167 3.96 11.75 14.20; Cl168 3.11 6.04 15.40; Cl169 2.36 9.40 16.13"}, "notes_on_the_results": {"doubts": ["The search moved inhibitors by up to 3.2 Å across the face, and the energies include that. No barrier to those moves was calculated, so the layer may block more than this shows."]}}], "not_searched": ["No attack on the inhibitor was searched, since none of the usual sorts suits it and this precursor."], "rates": {"celsius": [150, 250, 350], "gas_pressure_Pa": 10, "log10_collisions_with_a_site_per_second": [4.2, 4.1, 4.1], "the_whole_molecule": {"vibrations": "estimated", "entropy_of_adsorption_J_per_mol_K_at_250_C_and_1_bar": -171, "desorption": {"log10_prefactor_per_second_at_250_C": 16.8, "arrhenius_activation_energy_eV_at_250_C": {"r²SCAN+rVV10": 1.26, "rev-vdW-DF2": 0.68, "optB88-vdW": 0.8}, "log10_rate_constant_per_second": {"r²SCAN+rVV10": [1.8, 4.7, 6.6], "rev-vdW-DF2": [8.7, 10.3, 11.3], "optB88-vdW": [7.2, 9.1, 10.3], "spread": [6.9, 5.6, 4.7]}}, "log10_share_of_sites_taken_if_it_did_not_react": {"r²SCAN+rVV10": [0.0, -0.7, -2.5], "rev-vdW-DF2": [-4.5, -6.2, -7.2], "optB88-vdW": [-3.1, -5.0, -6.3], "spread": [4.5, 5.5, 4.7]}}, "reactions": [{"equation": "HfCl₄ → HfCl₃* + Cl*", "note": "By r²SCAN+rVV10 at 150 °C its product mostly falls back, so its rate rests on the assumed further step, and would be higher if that is quicker, as when its parts move apart on the metal or one of them desorbs.", "vibrations": "from the clean face and estimated", "over_its_transition_state_from_the_bound_molecule": {"log10_prefactor_per_second_at_250_C": 13.1, "arrhenius_activation_energy_eV_at_250_C": {"r²SCAN+rVV10": 0.43, "rev-vdW-DF2": 0.45, "optB88-vdW": 0.47}, "log10_rate_constant_per_second": {"r²SCAN+rVV10": [8.0, 9.0, 9.7], "rev-vdW-DF2": [7.8, 8.8, 9.5], "optB88-vdW": [7.5, 8.6, 9.3], "spread": [0.5, 0.4, 0.4]}}, "log10_reverse_rate_constant_per_second": {"r²SCAN+rVV10": [7.1, 8.1, 8.7], "rev-vdW-DF2": [7.6, 8.5, 9.1], "optB88-vdW": [7.4, 8.3, 8.9], "spread": [0.5, 0.4, 0.4]}, "log10_rate_of_first_reaching_its_product_per_site_per_second": {"r²SCAN+rVV10": [4.2, 4.1, 4.1], "rev-vdW-DF2": [3.2, 2.6, 2.2], "optB88-vdW": [4.0, 3.5, 3.0], "spread": [1.0, 1.5, 1.9]}, "log10_rate_per_site_per_second": {"r²SCAN+rVV10": [0.9, 0.3, -1.6], "rev-vdW-DF2": [-4.4, -5.9, -6.8], "optB88-vdW": [-2.9, -4.7, -5.9], "spread": [5.3, 6.2, 5.2]}}]}}, "run_times": ["annealing of the layer with the learned potential PET-MAD and D3(BJ), 2 runs (164 to 178 atoms): 568 to 615 s each on 16 vCPUs (AMD EPYC, Intel Xeon).", "search for the precursor's poses on the layer with the learned potential PET-MAD and D3(BJ), 2 runs (169 to 183 atoms): 684 to 883 s each on 16 vCPUs (AMD EPYC, Intel Xeon).", "search for the precursor's reaction in the layer with the learned potential PET-MAD and D3(BJ), 2 runs (169 to 183 atoms): 2,928 to 4,491 s each on 16 vCPUs (AMD EPYC, Intel Xeon).", "r²SCAN+rVV10 relaxation of a molecule in the DFT code, with the learned potential PET-MAD choosing the steps (5 atoms): 25 s on 8 vCPUs (AMD EPYC).", "r²SCAN+rVV10 single point of a molecule in the DFT code, with a search for lower electronic states (5 atoms): 30 s on 8 vCPUs (AMD EPYC).", "r²SCAN+rVV10 relaxation, with the learned potential PET-MAD choosing the steps, 10 runs (164 to 183 atoms): 66 to 1,589 s each on 16 vCPUs (AMD EPYC, Intel Xeon).", "anneals by molecular dynamics, and relaxations with a learned potential, and not DFT, 6 runs (169 to 183 atoms): 162 to 207 s each on one shared H100.", "r²SCAN+rVV10 single point, with a search for lower electronic states, 8 runs (164 to 183 atoms): 923 to 4,726 s each on 16 vCPUs (AMD EPYC, Intel Xeon).", "r²SCAN+rVV10 search for a saddle in the DFT code, with the learned potential PET-MAD choosing the steps, 4 runs (169 to 183 atoms): 355 to 3,082 s each on 16 vCPUs (AMD EPYC, Intel Xeon).", "rev-vdW-DF2 single point, with a search for lower electronic states, 7 runs (164 to 183 atoms): 746 to 2,428 s each on 16 vCPUs (AMD EPYC, Intel Xeon).", "optB88-vdW single point, with a search for lower electronic states, 8 runs (164 to 183 atoms): 572 to 3,387 s each on 16 vCPUs (AMD EPYC, Intel Xeon).", "rev-vdW-DF2 single point of a molecule in the DFT code, with a search for lower electronic states (5 atoms): 24 s on 8 vCPUs (AMD EPYC).", "optB88-vdW single point of a molecule in the DFT code, with a search for lower electronic states (5 atoms): 24 s on 8 vCPUs (AMD EPYC).", "a run of the DFT code that needed more memory (183 atoms): 2,959 s on 16 vCPUs (Intel Xeon).", "rev-vdW-DF2 single point, with a search for lower electronic states (183 atoms): 789 s on 32 vCPUs (Intel Xeon)."]}